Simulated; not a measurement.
{"material": "amorphous SiO₂/largely crystalline HfO₂ with an oxide layer of 75% Tb and 25% Mg", "family": "dipole layers between amorphous silica and largely crystalline hafnia", "design": {"dopant": "Tb", "codopant": "Mg", "share": 25}, "added_cations_1e14_per_cm2": {"Mg": 1.81, "Tb": 5.44}, "method": "Learned potentials made this structure. NEP89 quenched the two films, and PET-MAD relaxed them, and then, with every mass set to 25 u, melted the middle of the stack at 5000 K, held it at 3200 K for 4.5 ps, cooled it to 1400 K in 9 ps and then to 100 K, and relaxed it. r²SCAN in our DFT code at 500 eV (PAW, Γ point, dipole correction) then relaxed it for up to 12 steps, towards 0.12 eV/Å. Atoms tagged 0 stayed where the potentials put them, and those tagged 2 moved as one body. The undoped stacks' and crystalline oxides' values were calculated beforehand in our DFT code, with the same PAW files. A threshold shift is the vacuum step of a blank, which is the same stack with a layer of HfO₂, less this stack's. The learned potential is poor for open 4f shells, so it melted Y in place of Tb, and only the DFT relaxation tells the two apart. There Tb is trivalent, with its 4f electrons held in the core, so their levels are left out of the gap.", "check_against_measurements": "This method missed its check: for six elements, differences between mean shifts were 0.32 V off, where 0.25 was allowed and predicting no change gives 0.44. That supports a large change's direction, and not its size. The other quantities are unchecked. No measured shift was compared for Tb.", "limits": "There is no silicon channel, gate metal or fixed charge, and the layer was put at the interface by hand. The potentials have no explicit long-range electrostatics. PET-MAD's energies favour large dipoles more than r²SCAN's do, so it probably exaggerates differences between layers. The slab's free faces can set its gap. The melt's height is fixed by an assumed volume for each oxide, which the added thickness mostly repeats.", "note": "This is one small glass. Its step scatters from glass to glass by 0.6 to 1.2 V, depending on the layer, so only the mean of many is a prediction. A state's shares are as our DFT code divides it among the atoms, and another division would give other shares.", "caution": "Some of these results are doubtful; see the notes after them.", "zero_of_the_shifts": "The blank only adds HfO₂ to HfO₂, which should shift nothing, yet its vacuum step lies 0.26 ± 0.05 V from that of the stack with no layer, for an unknown cause. So the zero of these shifts is unsure by about that much, and those from the blank were mostly more negative than the measured ones.", "threshold_shift_of_all_cells_V": {"mean": -0.389, "standard_error": 0.071, "cells": 128, "mean_from_the_stack_with_no_layer": -0.124}, "r2SCAN": {"vacuum_step_hafnia_less_silica_eV": -0.728, "slab_gap_eV": 4.181, "highest_filled_state_shares": {"Si": 0.01, "O": 0.94, "Hf": 0.03, "Mg": 0.0, "Tb": 0.02}, "lowest_empty_state_shares": {"Si": 0.0, "O": 0.39, "Hf": 0.61, "Mg": 0.0, "Tb": 0.0}, "threshold_shift_V": -1.105, "largest_force_left_eV_per_angstrom": 0.842, "dopants": {"Mg": {"effective_coordination_number": 3.99, "oxygen_bond_angstrom": 1.984, "share_of_its_oxygens_on_Si": 0.12, "share_of_its_oxygens_on_Hf": 0.75}, "Tb": {"effective_coordination_number": 5.38, "oxygen_bond_angstrom": 2.274, "share_of_its_oxygens_on_Si": 0.46, "share_of_its_oxygens_on_Hf": 0.64}}, "Si_O_Si_bridges": 42, "oxygens_on_one_Si": 12, "O_O_bonds": 0}, "structure_from_the_learned_potentials": {"cell_angstrom": [10.5, 10.5, 29.0], "elements": "Si O O O O Si O Si O O O O O O O O Si O O O O Si Si O Si Si Si Si O O O O O O O O O Si O O O Si Si O O O Si O Si Si Si Si O O Si O O O O O O O Si Si O O Si Si O Si O O Hf O O O Hf O O Hf O Hf Hf Hf O O O Hf Hf Hf O O O O O O O O O O O Hf O Hf Hf O O O Hf Hf O Hf O Hf O O O O O Hf Hf O O O O O Hf O O O O Hf Hf O Hf O O O O O O O Hf Hf O O O Mg O O O O O Tb O Tb Mg O Tb Tb Tb Tb O", "tags": "1111100110011010000000000111011101111111110010011001101101101011000000012121111111212112121212121221222211211111112122222122211122122111222212221111111111111111111", "positions_angstrom": [[2.723, 0.119, 11.091], [5.752, 6.345, 16.286], [5.785, 2.965, 15.368], [4.202, 10.27, 10.515], [5.398, 2.144, 12.29], [8.188, 0.898, 6.799], [1.486, 5.811, 5.15], [3.802, 2.474, 12.46], [1.191, 5.309, 12.493], [5.612, 6.841, 7.146], [10.018, 4.666, 8.409], [6.357, 4.409, 11.526], [3.364, 6.577, 13.406], [2.063, 1.444, 7.77], [8.76, 8.853, 10.384], [3.98, 1.221, 5.821], [5.26, 0.381, 6.392], [0.76, 6.857, 7.465], [5.217, 0.581, 7.992], [10.128, 4.132, 5.903], [8.543, 2.496, 7.126], [6.962, 6.324, 7.945], [1.515, 7.2, 6.059], [6.756, 0.891, 5.987], [4.861, 9.972, 9.101], [0.263, 5.267, 11.154], [9.657, 2.18, 11.019], [6.851, 2.965, 12.022], [9.312, 0.175, 5.825], [3.549, 4.055, 12.359], [7.104, 6.95, 11.354], [9.68, 6.488, 11.35], [3.102, 7.544, 6.273], [2.696, 9.648, 12.376], [8.399, 2.423, 15.83], [2.844, 1.707, 11.407], [6.287, 9.424, 9.694], [2.197, 2.787, 14.993], [1.706, 10.339, 9.891], [10.337, 1.55, 9.565], [6.508, 5.484, 9.226], [7.328, 3.403, 15.073], [1.259, 4.335, 5.863], [4.125, 8.691, 8.408], [1.252, 5.629, 9.875], [7.865, 5.227, 7.08], [2.407, 1.551, 6.14], [7.589, 3.136, 13.469], [7.412, 8.596, 14.258], [0.943, 5.465, 8.286], [9.067, 4.085, 7.158], [7.772, 9.147, 9.117], [5.832, 8.125, 14.051], [0.387, 9.993, 7.689], [8.555, 7.662, 11.504], [2.502, 4.372, 14.612], [1.448, 0.438, 5.444], [7.95, 2.287, 11.013], [3.292, 4.611, 18.237], [7.754, 7.709, 8.378], [4.671, 6.469, 10.922], [8.077, 10.421, 8.144], [6.1, 5.802, 10.754], [2.656, 5.182, 13.152], [0.643, 8.482, 5.506], [5.111, 9.277, 6.068], [0.287, 9.986, 6.066], [4.492, 8.036, 6.951], [2.027, 2.975, 5.406], [0.948, 0.635, 8.69], [1.867, 4.512, 7.366], [2.912, 2.647, 16.423], [8.535, 9.686, 22.312], [10.019, 1.36, 12.344], [4.654, 9.679, 23.798], [8.744, 2.827, 20.189], [10.102, 1.108, 19.769], [6.306, 1.103, 17.853], [8.659, 4.486, 18.096], [4.589, 7.993, 16.071], [8.916, 10.05, 16.574], [4.819, 7.979, 19.741], [0.701, 0.925, 23.409], [2.001, 6.504, 17.881], [7.42, 0.937, 22.028], [8.832, 6.1, 20.242], [8.493, 7.735, 18.118], [5.952, 0.932, 23.422], [7.272, 6.052, 17.486], [3.292, 6.17, 22.318], [3.534, 9.674, 20.23], [1.846, 9.672, 23.836], [6.07, 9.157, 16.875], [4.655, 6.174, 23.799], [3.67, 6.244, 20.222], [1.847, 6.17, 23.836], [0.543, 9.824, 14.839], [7.1, 6.186, 23.85], [1.85, 2.671, 23.835], [7.308, 10.252, 14.448], [4.705, 4.43, 21.834], [0.703, 7.923, 23.413], [4.701, 0.927, 21.837], [0.702, 4.422, 23.412], [2.232, 2.492, 18.521], [3.649, 0.89, 18.208], [4.658, 2.682, 23.791], [6.035, 2.687, 19.941], [7.421, 2.755, 18.525], [9.903, 7.695, 19.662], [3.177, 6.502, 16.213], [4.97, 0.864, 19.656], [6.015, 4.237, 17.904], [10.142, 4.409, 19.674], [9.948, 0.937, 21.825], [3.118, 1.88, 13.911], [9.952, 7.931, 21.829], [4.705, 7.922, 21.84], [9.905, 9.686, 23.783], [5.951, 4.432, 23.424], [8.538, 6.186, 22.317], [6.039, 6.433, 19.136], [7.423, 7.934, 22.032], [7.101, 2.683, 23.844], [7.097, 9.684, 23.841], [0.922, 8.316, 18.27], [4.779, 4.535, 19.656], [6.116, 9.605, 19.638], [2.174, 0.922, 22.021], [9.906, 6.18, 23.79], [3.543, 2.746, 20.109], [8.536, 2.687, 22.313], [3.291, 9.673, 22.319], [0.801, 6.085, 19.552], [7.704, 9.836, 18.08], [9.119, 9.636, 19.993], [9.949, 4.434, 21.828], [2.178, 7.921, 22.028], [7.422, 4.439, 22.033], [2.174, 4.422, 22.022], [8.676, 1.158, 18.431], [9.908, 2.682, 23.785], [5.954, 7.93, 23.426], [3.29, 2.674, 22.314], [8.173, 7.698, 15.367], [7.835, 4.856, 15.616], [1.115, 0.729, 18.564], [2.43, 9.758, 18.532], [0.691, 3.769, 17.899], [8.42, 8.416, 12.93], [0.463, 6.228, 16.598], [3.853, 9.729, 15.281], [3.636, 8.127, 18.047], [4.457, 8.028, 12.31], [0.824, 2.746, 20.114], [9.472, 0.816, 14.499], [2.297, 10.184, 14.202], [10.128, 3.776, 11.074], [4.366, 4.584, 16.282], [5.579, 0.593, 15.788], [10.021, 4.234, 16.185], [10.106, 8.336, 16.173], [0.621, 2.529, 15.004]]}, "structure_after_r2SCAN": {"cell_angstrom": [10.5, 10.5, 29.0], "elements": "Si O O O O Si O Si O O O O O O O O Si O O O O Si Si O Si Si Si Si O O O O O O O O O Si O O O Si Si O O O Si O Si Si Si Si O O Si O O O O O O O Si Si O O Si Si O Si O O Hf O O O Hf O O Hf O Hf Hf Hf O O O Hf Hf Hf O O O O O O O O O O O Hf O Hf Hf O O O Hf Hf O Hf O Hf O O O O O Hf Hf O O O O O Hf O O O O Hf Hf O Hf O O O O O O O Hf Hf O O O Mg O O O O O Tb O Tb Mg O Tb Tb Tb Tb O", "tags": "1111100110011010000000000111011101111111110010011001101101101011000000012121111111212112121212121221222211211111112122222122211122122111222212221111111111111111111", "positions_angstrom": [[2.762, 0.24, 11.081], [6.022, 6.778, 16.097], [6.052, 3.325, 15.201], [4.226, 10.338, 10.489], [5.563, 2.306, 12.136], [8.188, 0.898, 6.799], [1.486, 5.811, 5.15], [3.969, 2.642, 12.298], [1.313, 5.45, 12.449], [5.612, 6.841, 7.146], [10.018, 4.666, 8.409], [6.561, 4.602, 11.645], [3.551, 6.775, 13.191], [2.063, 1.444, 7.77], [8.813, 8.922, 10.348], [3.98, 1.221, 5.821], [5.26, 0.381, 6.392], [0.76, 6.857, 7.465], [5.217, 0.581, 7.992], [10.128, 4.132, 5.903], [8.543, 2.496, 7.126], [6.962, 6.324, 7.945], [1.515, 7.2, 6.059], [6.756, 0.891, 5.987], [4.861, 9.972, 9.101], [0.364, 5.359, 11.127], [9.763, 2.296, 10.907], [7.034, 3.098, 11.965], [9.312, 0.175, 5.825], [3.676, 4.216, 12.168], [7.151, 7.109, 11.298], [9.739, 6.535, 11.28], [3.102, 7.544, 6.273], [2.82, 9.787, 12.365], [8.679, 2.853, 15.834], [2.969, 1.841, 11.302], [6.285, 9.412, 9.701], [2.532, 3.042, 14.879], [1.713, 10.402, 9.92], [10.363, 1.63, 9.457], [6.591, 5.466, 9.241], [7.612, 3.702, 14.936], [1.259, 4.335, 5.863], [4.125, 8.691, 8.408], [1.326, 5.694, 9.836], [7.865, 5.227, 7.08], [2.407, 1.551, 6.14], [7.874, 3.168, 13.38], [7.582, 8.869, 14.168], [0.943, 5.465, 8.286], [9.067, 4.085, 7.158], [7.779, 9.15, 9.114], [5.976, 8.47, 13.945], [0.387, 9.993, 7.689], [8.648, 7.726, 11.472], [2.777, 4.627, 14.487], [1.448, 0.438, 5.444], [8.07, 2.448, 10.888], [3.842, 5.006, 18.022], [7.754, 7.709, 8.378], [4.763, 6.562, 10.805], [8.077, 10.421, 8.144], [6.198, 5.896, 10.746], [2.845, 5.379, 12.987], [0.643, 8.482, 5.506], [5.111, 9.277, 6.068], [0.287, 9.986, 6.066], [4.492, 8.036, 6.951], [2.027, 2.975, 5.406], [0.948, 0.635, 8.69], [1.867, 4.512, 7.366], [3.419, 2.883, 16.217], [9.092, 10.157, 22.065], [10.193, 1.475, 12.188], [5.211, 10.15, 23.551], [9.264, 3.302, 19.916], [10.567, 1.544, 19.515], [6.734, 1.566, 17.706], [9.174, 4.955, 17.819], [4.843, 8.427, 15.943], [9.176, 10.465, 16.33], [5.257, 8.414, 19.484], [1.257, 1.396, 23.162], [2.235, 6.791, 17.526], [7.977, 1.408, 21.782], [9.32, 6.558, 19.996], [8.877, 8.212, 17.933], [6.509, 1.403, 23.175], [7.697, 6.555, 17.068], [3.849, 6.641, 22.071], [4.012, 10.138, 19.968], [2.402, 10.143, 23.589], [6.254, 9.641, 16.776], [5.211, 6.645, 23.553], [4.246, 6.675, 20.026], [2.404, 6.64, 23.59], [0.643, 10.129, 14.551], [7.657, 6.657, 23.603], [2.406, 3.142, 23.589], [7.65, 10.486, 14.166], [5.261, 4.901, 21.588], [1.26, 8.394, 23.166], [5.258, 1.398, 21.59], [1.258, 4.893, 23.165], [2.709, 3.005, 18.349], [4.18, 1.24, 17.936], [5.214, 3.153, 23.544], [6.551, 3.197, 19.697], [7.928, 3.219, 18.251], [10.342, 8.184, 19.407], [3.455, 6.889, 15.936], [5.477, 1.334, 19.475], [6.537, 4.685, 17.592], [10.604, 4.93, 19.424], [10.504, 1.408, 21.578], [3.379, 2.098, 13.785], [10.509, 8.402, 21.582], [5.262, 8.393, 21.593], [10.462, 10.157, 23.536], [6.508, 4.903, 23.177], [9.095, 6.657, 22.071], [6.497, 6.881, 18.822], [7.98, 8.405, 21.785], [7.657, 3.154, 23.597], [7.654, 10.154, 23.594], [1.264, 8.706, 17.904], [5.374, 5.052, 19.376], [6.589, 10.062, 19.494], [2.731, 1.393, 21.774], [10.463, 6.651, 23.544], [4.049, 3.116, 19.866], [9.093, 3.158, 22.066], [3.847, 10.144, 22.072], [1.269, 6.601, 19.367], [8.025, 10.278, 17.856], [9.632, 10.111, 19.8], [10.506, 4.905, 21.582], [2.735, 8.392, 21.781], [7.979, 4.91, 21.787], [2.731, 4.893, 21.776], [9.12, 1.564, 18.22], [10.465, 3.153, 23.538], [6.51, 8.4, 23.18], [3.847, 3.145, 22.067], [8.255, 7.995, 15.409], [8.13, 5.216, 15.283], [1.622, 1.193, 18.338], [2.853, 10.129, 18.262], [1.364, 4.524, 17.626], [8.615, 8.382, 12.933], [0.688, 6.637, 16.238], [3.854, 10.095, 15.335], [3.944, 8.414, 17.89], [4.675, 8.244, 12.121], [1.288, 3.241, 19.786], [9.534, 1.109, 14.35], [2.411, 10.437, 14.118], [10.26, 3.873, 11.02], [4.744, 5.028, 16.021], [5.243, 1.243, 16.062], [10.399, 4.594, 15.928], [10.364, 8.712, 15.94], [0.968, 2.77, 14.976]]}, "notes_on_the_results": {"known_limit": "Where our DFT code holds a lanthanide's 4f shell in the core, it uses pslibrary's PAW files with an added f projector. That projector was set by agreement with VASP, so a repeat in VASP isn't wholly independent. "}, "run_times": ["melt and quench of 2 cells with the learned potential PET-MAD, 64 runs (163 atoms): 2,876 to 5,284 s each on 4 vCPUs (AMD EPYC, Intel Xeon).", "r²SCAN relaxation in our DFT code, 128 runs (163 atoms): 132 to 1,214 s each on 16 vCPUs (AMD EPYC, Intel Xeon).", "HSE06 single point in our DFT code, 4 runs (163 atoms): 536 to 1,090 s each on 16 vCPUs (AMD EPYC, Intel Xeon)."]}